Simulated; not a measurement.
{"formula": "BaH2", "space_group": "Pnma", "property": "relaxed structure and ground state", "method": {"name": "PBE", "program": "dft", "in_general": "The crystal is relaxed with density functional theory in a plane-wave PAW code, using PBE, a GGA functional, with spin. DFT starts from a learned potential's guess (PET-MAD or PET-OMat) where that lies near the starting structure, and from the starting structure too where the guess goes far. A few collinear magnetic orders are tried wherever a moment survives, and the relaxation keeps the starting symmetry unless such an order lowers it. All this is at 0 K, for perfectly ordered crystals, without zero-point energy, spin–orbit coupling, a Hubbard U or long-range dispersion forces."}, "structure": {"cell": {"a": 6.822, "b": 4.157, "c": 7.845}, "sites": [["Ba", "4c", 0.239, 0.25, 0.1123], ["H", "4c", 0.3549, 0.25, 0.4284], ["H", "4c", 0.4718, 0.25, 0.8193]], "relaxed_in": "PBE", "starting_structure": "a measured one from the Crystallography Open Database", "before_relaxation": {"space_group": "Pnma", "cell": {"a": 6.792, "b": 4.168, "c": 7.858}, "sites": [["Ba", "4c", 0.2397, 0.25, 0.1114], ["H", "4c", 0.354, 0.25, 0.4135], ["H", "4c", 0.457, 0.25, 0.826]]}}, "values": {"volume_Å3_per_atom": 18.54, "density_g_per_cm3": 4.16, "formation_energy_eV_per_atom": -0.51, "band_gap_eV": 2.85, "least_direct_gap_eV": 3.39, "magnetic_order": "none"}, "measured": ["Measured at an unlisted temperature: a = 6.792 Å, b = 4.168 Å and c = 7.858 Å (Zeitschrift für Kristallographie 209, 458, 1994; COD 8103886). The relaxed volume is the same. In the measured cell, the relaxed fractional coordinates put every atom but H within 0.01 Å of its measured place, and every H within 0.12 Å. A measured place of H is often rough, above all where it was found with X-rays, which hardly see H and put it too near the atom that it is bonded to."], "notes_on_the_results": {"notes": ["Relaxed BaH₂: space group Pnma, 12 atoms in the primitive cell, 18.54 Å³ per atom, 4.16 g/cm³", "Neighbours: Ba has 9 H at 2.60 to 3.00 Å. H1 has 4 Ba (1 at 2.60, 2 at 2.61 and 1 at 2.64 Å). H2 has 5 Ba (1 at 2.79, 2 at 2.92 and 2 at 3.00 Å).", "Formation energy: −0.510 eV per atom, from bcc Ba (space group Im-3m) and H₂ molecules.", "Magnetism: no moments survive from a start with parallel spins.", "Band gap (PBE): 2.85 eV, indirect, from a point near k = (0.27, 0, 0) to a point near k = (0.4, 0.33, 0). The least direct gap is 3.39 eV, at a point near k = (0.4, 0.33, 0). Here k is in the reciprocal axes of the conventional cell."]}, "run_times": {"this_calculation": ["PBE single point, 2 runs (12 atoms): 9 s (54 k-points, spin-polarised) and 13 s (168 k-points) on 4 vCPUs (Intel Xeon).", "PBE relaxation (12 atoms, 54 k-points, 4 steps): 10 s on 4 vCPUs (Intel Xeon).", "PBE single point with band energies, 3 runs (12 atoms, 54 k-points): from 8 s (bands at 16 k-points) to 19 s (bands at 86 k-points) on 4 vCPUs (Intel Xeon), summing to 37 s.", "Together these used 4.6 vCPU-minutes."]}}